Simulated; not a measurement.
{"formula": "SrP", "space_group": "P-62m", "property": "Seebeck coefficient against doping and temperature", "of": {"carriers": "electrons"}, "method": {"name": "Boltzmann equation at a constant relaxation time, on r²SCAN's bands with spin–orbit coupling and without rVV10", "program": "The DFT code and BoltzTraP2 26.3.1", "known_error": "In our tests on 18 doped crystals with gaps under 1 eV in r²SCAN, it missed 76 measured coefficients by 24 μV/K in the median, and nine in ten by under 100."}, "notes": ["BoltzTraP2 interpolated the bands from 127 k-points that symmetry leaves distinct, and misses further points near the edges by about 1 meV.", "Each mass is that of one parabolic band with as many electrons and the same conductivity or Seebeck coefficient. Those are of the electrons alone, and count the undoped crystal's own among them.", "The values without an axis are for grains of all orientations side by side.", "While one sign of carrier conducts, the coefficient depends on how the relaxation time changes with energy, and not on its length. The second set of values has scattering in proportion to the density of states, which in doped crystals missed measurements by more, nearly always falling short, and sometimes had the wrong sign.", "Doping only moves the Fermi level in the static crystal's bands, which is crude at 10²¹ per cm³. Phonon drag and polarons are left out, and whether the crystal can be so doped or so heated isn't calculated."], "caution": "Some of these results are doubtful; see the notes after them.", "values": {"net_doping_per_cm3": [1e+18, 1e+19, 1e+20, 1e+21], "seebeck_coefficient_microvolt_per_K": {"300 K": [-416, -226, -85, -44], "600 K": [-525, -332, -164, -90], "900 K": [-383, -411, -238, -128]}, "seebeck_coefficient_with_scattering_by_density_of_states_microvolt_per_K": {"300 K": [-355, -170, -39, 37], "600 K": [-448, -254, -84, 26], "900 K": [-388, -312, -131, 0]}, "seebeck_coefficient_by_axis_microvolt_per_K": {"a": {"300 K": [-405, -214, -69, -53], "600 K": [-499, -307, -137, -97], "900 K": [-91, -373, -214, -138]}, "c": {"300 K": [-418, -229, -88, -43], "600 K": [-530, -336, -168, -89], "900 K": [-458, -418, -242, -126]}}, "conductivity_over_relaxation_time_1e18_per_ohm_m_s": {"300 K": [0.082, 0.81, 7.3, 45], "600 K": [0.074, 0.73, 6.7, 43], "900 K": [0.11, 0.62, 5.7, 39]}, "conductivity_over_relaxation_time_by_axis_1e18_per_ohm_m_s": {"a": {"300 K": [0.024, 0.24, 1.8, 6.8], "600 K": [0.019, 0.19, 1.5, 7.0], "900 K": [0.034, 0.14, 1.2, 6.9]}, "c": {"300 K": [0.2, 2.0, 18, 120], "600 K": [0.18, 1.8, 17, 110], "900 K": [0.26, 1.6, 15, 100]}}, "undoped_seebeck_coefficient_microvolt_per_K": {"600 K": -248, "900 K": -189}, "undoped_seebeck_coefficient_with_scattering_by_density_of_states_microvolt_per_K": {"600 K": -451, "900 K": -302}, "undoped_seebeck_coefficient_by_axis_microvolt_per_K": {"a": {"600 K": 194, "900 K": 186}, "c": {"600 K": -421, "900 K": -327}}, "undoped_conductivity_over_relaxation_time_1e18_per_ohm_m_s": {"600 K": 0.004, "900 K": 0.084}, "undoped_conductivity_over_relaxation_time_by_axis_1e18_per_ohm_m_s": {"a": {"600 K": 0.0017, "900 K": 0.034}, "c": {"600 K": 0.0086, "900 K": 0.18}}, "undoped_carriers_of_each_sign_per_cm3": {"600 K": 3.6e+16, "900 K": 9e+17}, "fermi_level_above_the_conduction_band_bottom_eV": {"300 K": [-0.06, 0.01, 0.13, 0.37], "600 K": [-0.18, -0.06, 0.1, 0.34], "900 K": [-0.3, -0.16, 0.04, 0.3]}, "conductivity_mass_in_electron_masses": {"300 K": [0.34, 0.35, 0.38, 0.62], "600 K": [0.38, 0.39, 0.42, 0.66], "900 K": [0.46, 0.46, 0.5, 0.72]}, "seebeck_mass_in_electron_masses": {"300 K": [0.55, 0.56, 0.64, 1.5], "600 K": [0.64, 0.65, 0.75, 1.6], "900 K": [0.84, 0.85, 0.95, 1.6]}, "highest_power_factor_over_relaxation_time_1e10_W_per_m_K2_s": {"300 K": 8.7, "600 K": 34, "900 K": 64}, "doping_at_that_power_factor_per_cm3": {"300 K": 1e+21, "600 K": 1e+21, "900 K": 1e+21}, "seebeck_coefficient_at_that_power_factor_microvolt_per_K": {"300 K": -44, "600 K": -90, "900 K": -128}, "with_a_coefficient_of_at_least_100_microvolt_per_K": {"highest_power_factor_over_relaxation_time_1e10_W_per_m_K2_s": {"300 K": 5.3, "600 K": 27}, "doping_at_that_power_factor_per_cm3": {"300 K": 6e+19, "600 K": 5e+20}, "seebeck_coefficient_at_that_power_factor_microvolt_per_K": {"300 K": -105, "600 K": -100}}, "gap_of_these_bands_eV": 0.74}, "structure": {"cell": {"a": 8.045, "c": 6.025}, "sites": [["Sr", "3f", 0.3049, 0, 0], ["Sr", "3g", 0.6399, 0, 0.5], ["P", "2e", 0, 0, 0.3133], ["P", "4h", "1/3", "2/3", 0.1919]], "relaxed_in": "r²SCAN+rVV10", "starting_structure": "a measured one from the Crystallography Open Database"}, "ground_state": {"method": "r²SCAN+rVV10", "program": "dft", "energy_above_hull_meV_per_atom": 0, "magnetic_order": "none"}, "notes_on_the_results": {"notes": ["The undoped crystal's own electrons and holes change the coefficient by 10 μV/K or more up to 10¹⁸ per cm³ at 900 K, and the second set's often at heavier doping and lower temperature too. Those values hang on the gap, and on giving electrons and holes the same relaxation time. r²SCAN usually makes a gap too narrow. HSE06 gives these bands a gap of 1.12 eV.", "The bands have a gap of 0.74 eV, against a gap of 0.76 eV without spin–orbit coupling.", "Within 0.3 eV of their bottom, the conduction bands have minima at A (one valley). Valleys with a barrier of under 15 meV between them count as one.", "The undoped values hang on the gap, and the coefficient above all on the assumption that electrons and holes have the same relaxation time. At 600 K they hold only for a perfect crystal, since a real one's defects can outnumber so few carriers. At 300 K the gap is too wide for the sums to give them.", "The highest power factor is sought among the dopings of 10¹⁷ to 10²¹ per cm³ that give the coefficient the carriers' own sign, and leave the Fermi level within 0.5 eV of the gap. At 300, 600 and 900 K it is still rising at one of those limits. At 300 and 600 K its coefficient is under 100 μV/K in size, so the carriers' own conduction of heat would leave a poor thermoelectric.", "The remaining notes are on the crystal's structure and ground state.", "At its size, the gap in r²SCAN+rVV10 is typically 20 to 40% too narrow, by our tests, and can be under half the real one."]}, "run_times": {"this_property": ["r²SCAN single point, 2 runs (12 atoms): 9 s (36 k-points) and 14 s (150 k-points) on 4 vCPUs (AMD EPYC).", "r²SCAN single point with band energies (12 atoms, 80 k-points, bands at 64 k-points): 10 s on 16 vCPUs (AMD EPYC).", "r²SCAN single point with band energies, 2 runs (12 atoms, 80 k-points): 14 s (bands at 11 k-points) and 16 s (bands at 23 k-points) on 4 vCPUs (AMD EPYC).", "r²SCAN+SOC single point with band energies, 4 runs (12 atoms, 80 k-points): from 16 s (bands at 15 k-points) to 64 s (bands at 59 k-points) on 16 vCPUs (AMD EPYC), summing to 2.7 min.", "BoltzTraP2, band interpolation and Boltzmann transport (12 atoms, 18 bands, 127 irreducible k-points): 11 s on 4 vCPUs (AMD EPYC).", "BoltzTraP2, band interpolation and search for valleys (12 atoms, 18 bands, 127 irreducible k-points): 6 s on 4 vCPUs (AMD EPYC).", "Together these used 50 vCPU-minutes."]}}